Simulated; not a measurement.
{"formula": "SrBi2HfO6", "space_group": "R3", "property": "refractive index and optical absorption", "method": {"name": "r²SCAN with spin–orbit coupling, by independent particles, with the shift that would give HSE06's gap without the coupling, and without excitons, local fields or phonons", "program": "dft", "known_error": "In our tests it missed 15 measured gaps of compounds of Tl, Pb or Bi by 0.4 eV on average, mostly too low, and eight refractive indices were 4% too high."}, "notes": ["Each transition is smeared by 0.1 eV, which limits how well an onset is placed.", "The remaining notes are on the crystal's structure and ground state.", "With spin–orbit coupling a gap in r²SCAN is usually too narrow, so it needn't be nearer the real one than the gap without."], "structure": {"cell": {"a": 6.014, "c": 15.065}, "sites": [["Sr", "3a", 0, 0, 0], ["Bi", "3a", 0, 0, 0.2216], ["Bi", "3a", 0, 0, 0.7212], ["Hf", "3a", 0, 0, 0.5128], ["O", "9b", 0.0681, 0.3282, 0.1224], ["O", "9b", 0.0783, 0.6708, 0.2823]], "relaxed_in": "r²SCAN", "starting_structure": "a calculated one from the Alexandria database"}, "values": {"refractive_index_at_long_wavelengths": 2.26, "electronic_permittivity": 5.12, "refractive_index_at_589_nm": 2.37, "refractive_index_at_589_nm_by_polarisation": {"across c": 2.4, "along c": 2.32}, "birefringence_at_long_wavelengths": 0.063, "birefringence_at_589_nm": 0.083, "abbe_number": 15, "onset_of_direct_absorption_at_1_per_μm_eV": 3.54, "onset_above_band_gap_eV": 0.03, "onset_of_direct_absorption_at_10_per_μm_eV": 3.63, "direct_absorption_at_589_nm_per_μm": 0, "efficiency_of_an_ideal_solar_cell_0.5_μm_thick_by_direct_absorption_percent": 1.1}, "ground_state": {"method": "r²SCAN", "program": "dft", "energy_above_hull_meV_per_atom": 103, "magnetic_order": "none"}, "notes_on_the_results": {"notes": ["Every transition is moved up by 0.68 eV, which without the coupling would make the least direct gap 4.25 eV, as in HSE06. The coupling narrows r²SCAN's least direct gap by 0.71 eV, to 2.86 eV, which the shift makes 3.54 eV. It narrows r²SCAN's band gap by 0.66 eV, and the same change turns the 4.17 eV in HSE06 into 3.51 eV.", "Up to 11 eV, the mean ε₂, smoothed by 0.1 eV, has peaks of 6.3 at 5.9 eV and 5.7 at 7.4 eV.", "Without the coupling, by the same functional and shift, absorption would reach 1 per μm at 4.25 eV, which is 0.08 eV above its band gap of 4.17 eV; the index at 589 nm would be 2.29; the Abbe number would be 20.3; a film's efficiency would be 0.0%.", "The remaining notes are on the crystal's structure and ground state.", "Without spin–orbit coupling, a wide gap in r²SCAN of an oxide of Bi is typically within about 10% of the measured edge of absorption."]}, "run_times": {"this_property": ["r²SCAN single point (10 atoms, 4×4×4 k-mesh): 8 s on 4 vCPUs (AMD EPYC).", "HSE06 single point with band energies (10 atoms, 3×3×3 k-mesh, bands at 6 k-points): 14 s on 16 vCPUs (AMD EPYC).", "r²SCAN+SOC single point with band energies (10 atoms, 4×4×4 k-mesh, with a search for the band edges over many further k-points): 9 s on 16 vCPUs (AMD EPYC).", "r²SCAN+SOC single point with independent-particle optics (10 atoms, 196 k-points, 5,292-point k-mesh for the optics, 188 bands): 12 min on 16 vCPUs (AMD EPYC).", "r²SCAN single point with independent-particle optics (10 atoms, 196 k-points, 5,292-point k-mesh for the optics, 94 bands): 2.0 min on 16 vCPUs (AMD EPYC).", "r²SCAN single point with independent-particle optics (10 atoms, 5×5×5 k-mesh, 94 bands, k·p interpolation between the k-points): 41 s on 4 vCPUs (AMD EPYC).", "Together these used 3.8 vCPU-hours."]}}